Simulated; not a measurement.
{"formula": "Pd3Bi2Se", "space_group": "C2/c", "property": "relaxed structure and formation energy", "method": {"name": "r²SCAN", "program": "dft", "known_error": "On compounds other than oxides and halides in our tests, it missed measured formation enthalpies by 0.06 eV per atom and volumes by 1.6% on average. Its competing phases and elements may have used any of our builds. Put on one zero, their energies agreed within 0.13 meV per atom in nine of ten, but about one magnetic run in fifty ended in another state."}, "notes": ["A learned potential took the relaxation's first steps, and DFT finished it. No distortion of lower symmetry was looked for, except any that an order of spins or orbitals brings, so the crystal may be unstable against one.", "The hull is built from a list of measured and predicted phases of these elements, in the same method. Most of those were relaxed by a learned potential and then loosely by DFT, which in a few left the potential's cell as it was.", "In our tests the cohesive energies of 22 transition metals missed by 0.4 eV per atom on average, and a compound carries its elements' errors in proportion.", "Without spin–orbit coupling, which lowers free atoms of Tl, Pb, Bi and Po, the cohesive energy is too high.", "The states at the Fermi level are averaged over about 0.1 eV.", "A label such as Pd1 counts that element's sites, in the structure's order.", "The formation energy is relative to fcc Pd (ferromagnetic in r²SCAN, unlike the real metal; the moments lower that metal by about 10 meV per Pd atom), rhombohedral Bi and trigonal Se.", "Our list of phases has no other structure of this formula, so none was compared."], "values": {"formation_energy_eV_per_atom": -0.24, "energy_above_hull_meV_per_atom": 95, "cohesive_energy_eV_per_atom": 3.47, "band_gap_eV": 0.0, "states_at_fermi_level_per_eV_per_atom": 0.36, "unenhanced_sommerfeld_coefficient_mJ_per_K2_per_mol_of_atoms": 0.85, "density_g_per_cm3": 11.08, "volume_Å3_per_atom": 20.39, "magnetic_order": "none", "formation_energy_with_spin_orbit_eV_per_atom": -0.201, "band_gap_with_spin_orbit_eV": 0.0, "states_at_fermi_level_with_spin_orbit_per_eV_per_atom": 0.35, "dimensions_of_bonding": 3, "is_polar": false, "nearest_neighbours_Å": {"Pd–Se": 2.62, "Pd–Bi": 2.8}, "neighbours": {"Pd1": "2 Se at 2.73 and 2.75 Å, 4 Pd (2 at 3.01 and 2 at 3.02 Å) and 4 Bi (2 at 3.06 and 2 at 3.09 Å)", "Pd2": "2 Se at 2.62 and 2.63 Å, 4 Bi (1 at 2.80, 1 at 2.85 and 2 at 2.86 Å) and 3 Pd (1 at 2.92, 1 at 3.01 and 1 at 3.02 Å)", "Bi": "6 Pd at 2.80 to 3.09 Å and 2 Se at 3.41 and 3.43 Å [1 more Se at 3.66 Å]", "Se": "6 Pd at 2.62 to 2.75 Å and 4 Bi (2 at 3.41 and 2 at 3.43 Å)"}, "shortest_distances_of_other_pairs_Å": {"Bi–Bi": 3.6}, "lowest_mixture_of_other_formulas": [{"formula": "BiPdSe", "space_group": "P2_13", "share_of_atoms": 0.5, "formation_energy_eV_per_atom": -0.405, "structure_is_from": "the Materials Project"}, {"formula": "Pd5Bi2", "space_group": "C2/m", "share_of_atoms": 0.389, "formation_energy_eV_per_atom": -0.256, "structure_is_from": "the Materials Project"}, {"formula": "PdBi", "space_group": "P6_3/mmc", "share_of_atoms": 0.111, "formation_energy_eV_per_atom": -0.298, "structure_is_from": "the Materials Project"}], "energy_above_that_mixture_meV_per_atom": 95}, "structure": {"cell": {"a": 12.06, "b": 5.479, "c": 7.822, "beta": 108.8}, "sites": [["Pd", "4e", 0, 0.1763, 0.25], ["Pd", "8f", 0.1278, 0.4998, 0.0646], ["Bi", "8f", 0.1897, 0.0052, 0.0952], ["Se", "4e", 0, 0.6748, 0.25]], "relaxed_in": "r²SCAN", "before_relaxation": {"source": "a calculated one from the Alexandria database", "space_group": "C2/c", "cell": {"a": 12.087, "b": 5.547, "c": 7.845, "beta": 108.72}, "sites": [["Pd", "4e", 0, 0.1773, 0.25], ["Pd", "8f", 0.1252, 0.4984, 0.0628], ["Bi", "8f", 0.1894, 0.0034, 0.0957], ["Se", "4e", 0, 0.6831, 0.25]]}}, "notes_on_the_results": {"notes": ["The values with spin–orbit coupling rest on a further run, with no atom moved. All the others leave it out. In our tests on four compounds of Pb, formation energies lay 0.12 eV per atom below measured enthalpies on average without the coupling, and 0.03 below with it. The coupling's change in the states at the Fermi level is only rough, above all near a band's edge, since its tetrahedra aren't corrected for the bands' curvature.", "No lower state came from starting with parallel spins."]}, "run_times": {"relaxation_and_ground_state": ["The learned potential PET-MAD, first guess at the structure, which DFT may not use (12 atoms): 14 s on 4 vCPUs (Intel Xeon).", "r²SCAN single point, 2 runs (12 atoms): 15 s (36 k-points, spin-polarised) and 16 s (162 k-points, light settings) on 4 vCPUs (Intel Xeon).", "r²SCAN single point, 3 runs (12 atoms): from 11 s to 14 s (both of those: 162 k-points, spin-polarised, light settings) on 16 vCPUs (Intel Xeon), summing to 38 s.", "r²SCAN relaxation, 2 runs (12 atoms, 5 steps): 20 s (180 k-points) and 42 s (405 k-points) on 16 vCPUs (Intel Xeon).", "r²SCAN single point with band energies (12 atoms, 200 k-points, bands at 282 k-points): 26 s on 16 vCPUs (Intel Xeon).", "r²SCAN single point with density of states (12 atoms, 72 k-points, 576-point k-mesh for the density of states): 5 s on 16 vCPUs (AMD EPYC).", "r²SCAN+SOC single point with density of states (12 atoms, 72 k-points, 576-point k-mesh for the density of states): 62 s on 16 vCPUs (Intel Xeon).", "Together these used 54 vCPU-minutes."]}}